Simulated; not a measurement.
{"formula": "K3AgNp2O9", "space_group": "P-3m1", "property": "relaxed structure and formation energy", "method": {"name": "r²SCAN", "program": "dft", "known_error": "On compounds of Pa to Cm in our tests, with or without rVV10, it missed over 50 measured formation enthalpies by 0.07 to 0.08 eV per atom and 147 volumes by 2.2% on average."}, "notes": ["A learned potential took the relaxation's first steps, and DFT finished it. No distortion of lower symmetry was looked for, except any that an order of spins or orbitals brings, so the crystal may be unstable against one.", "The values with spin–orbit coupling rest on a further run, with no atom moved. All the others leave it out. With Pa to Cm we haven't tested the coupling's effect on the formation energy against measurement, and it can differ much between functionals and between programs.", "The hull is built from a list of measured and predicted phases of these elements, in the same method. Most of those were relaxed by a learned potential and then loosely by DFT, which in a few left the potential's cell as it was.", "In our tests the cohesive energies of 22 transition metals missed by 0.4 eV per atom on average, and a compound carries its elements' errors in proportion.", "In our tests the cohesive energies of Th to Cm missed by up to 1 eV per atom.", "A label such as K1 counts that element's sites, in the structure's order.", "The formation energy is relative to bcc K, fcc Ag, α-Np and O₂ molecules.", "Our list of phases has no other structure of this formula, so none was compared.", "Neptunium has no stable isotope, so this crystal is radioactive.", "Its two gaps alone don't show whether spin–orbit coupling has inverted the bands.", "Where empty 5f levels set the gap, that in r²SCAN can be far narrower than a hybrid functional's, and we haven't tested it against measurement.", "With spin–orbit coupling a gap in r²SCAN is usually too narrow, unless the bands are inverted, so it needn't be nearer the real one than the gap without."], "caution": "Some of these results are doubtful; see the notes after them.", "structure": {"cell": {"a": 6.018, "c": 7.454}, "sites": [["K", "1a", 0, 0, 0], ["K", "2d", "1/3", "2/3", 0.3526], ["Ag", "1b", 0, 0, 0.5], ["Np", "2d", "1/3", "2/3", 0.8367], ["O", "3e", 0.5, 0, 0], ["O", "6i", 0.1805, 0.8195, 0.6898]], "relaxed_in": "r²SCAN", "before_relaxation": {"source": "a calculated one from the Alexandria database", "space_group": "P-3m1", "cell": {"a": 6.102, "c": 7.575}, "sites": [["K", "1a", 0, 0, 0], ["K", "2d", "1/3", "2/3", 0.3544], ["Ag", "1b", 0, 0, 0.5], ["Np", "2d", "1/3", "2/3", 0.8397], ["O", "3e", 0.5, 0, 0], ["O", "6i", 0.1818, 0.8182, 0.6929]]}}, "values": {"formation_energy_eV_per_atom": -2.271, "energy_above_hull_meV_per_atom": 83, "cohesive_energy_eV_per_atom": 4.92, "band_gap_eV": 0.38, "gap_is_direct": true, "least_direct_gap_eV": 0.38, "density_g_per_cm3": 5.99, "volume_Å3_per_atom": 15.59, "magnetic_order": "none", "formation_energy_with_spin_orbit_eV_per_atom": -2.318, "band_gap_with_spin_orbit_eV": 0.11, "least_direct_gap_with_spin_orbit_eV": 0.11, "dimensions_of_bonding": 3, "is_polar": false, "nearest_neighbours_Å": {"Np–O": 1.93, "Ag–O": 2.35, "K–O": 2.98}, "neighbours": {"K1": "12 O (6 at 2.98 and 6 at 3.01 Å) [KO₁₂ cuboctahedron]", "K2": "12 O (3 at 2.98, 6 at 3.03 and 3 at 3.15 Å) [KO₁₂ cuboctahedron]", "Ag": "6 O at 2.35 Å [AgO₆ octahedron]", "Np": "6 O (3 at 1.93 and 3 at 2.12 Å) [NpO₆ octahedron]", "O1": "2 Np at 2.12 Å (180° apart) and 4 K (2 at 3.01 and 2 at 3.15 Å)", "O2": "1 Np at 1.93 Å, 1 Ag at 2.35 Å and 4 K (2 at 2.98 and 2 at 3.03 Å)"}, "shortest_distances_of_other_pairs_Å": {"K–Np": 3.61, "K–Ag": 3.64}, "lowest_mixture_of_other_formulas": [{"formula": "K2NpO4", "space_group": "I4/mmm", "share_of_atoms": 0.467, "formation_energy_eV_per_atom": -2.722, "structure_is_from": "the Materials Project"}, {"formula": "K2Np2O7", "space_group": "Imma", "share_of_atoms": 0.367, "formation_energy_eV_per_atom": -2.895, "structure_is_from": "Alexandria"}, {"formula": "AgO", "space_group": "P2_1/c", "share_of_atoms": 0.133, "formation_energy_eV_per_atom": -0.156, "structure_is_from": "the Materials Project"}, {"formula": "O2", "space_group": "C2/m", "share_of_atoms": 0.033, "formation_energy_eV_per_atom": -0.028, "structure_is_from": "the Materials Project"}], "energy_above_that_mixture_meV_per_atom": 83}, "notes_on_the_results": {"notes": ["With a gap as narrow as this crystal's, r²SCAN can put the wrong valley lowest, as it does in Ge.", "Through its 6 O, Ag shares corners with 6 Np. Through its 6 O, Np shares corners with 3 Ag and 3 Np (Np–O–Np 180°). That count leaves out K.", "No lower state came from starting with parallel or opposed spins.", "The band gap is direct, at A."]}, "run_times": {"relaxation_and_ground_state": ["The learned potential PET-OMat, first guess at the structure, which DFT may not use (15 atoms): 11 s on 4 vCPUs (AMD EPYC).", "r²SCAN single point, 8 runs (15 atoms): from 11 s to 2.9 min (both of those: 100 k-points, spin-polarised, light settings) on 4 vCPUs, summing to 6.1 min.", "r²SCAN single point, 14 runs (spin-polarised): from 22 s (30 atoms, 50 k-points, light settings) to 6.4 min (30 atoms, 72 k-points, light settings) on 16 vCPUs, summing to 26 min.", "r²SCAN relaxation (15 atoms, 100 k-points, 5 steps): 13 s on 16 vCPUs (AMD EPYC).", "r²SCAN single point with band energies (15 atoms, 5×5×5 k-mesh, bands at 84 k-points): 7 s on 16 vCPUs (AMD EPYC).", "r²SCAN single point with band energies (15 atoms, 5×5×5 k-mesh, bands at 29 k-points): 37 s on 4 vCPUs (Intel Xeon).", "r²SCAN+SOC single point with band energies, 2 runs (15 atoms, 4×4×4 k-mesh): 29 s (bands at 8 k-points) and 1.9 min (with a search for the band edges over many further k-points) on 16 vCPUs.", "Together these used 8.1 vCPU-hours."]}}